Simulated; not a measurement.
{"formula": "NbVF6", "space_group": "Fm-3m", "property": "relaxed structure and formation energy", "method": {"name": "r²SCAN+U (U = 1 eV on V)", "program": "dft", "known_error": "On oxides and halides with a U in our tests, it missed measured formation enthalpies by 0.03 eV per atom and volumes by 1% on average. Its competing phases and elements may have used one too. Put on one zero, their energies agreed within 0.13 meV per atom in nine of ten, but about one magnetic run in fifty ended in another state."}, "notes": ["A learned potential took the relaxation's first steps, and DFT finished it. No distortion of lower symmetry was looked for, except any that an order of spins or orbitals brings, so the crystal may be unstable against one.", "The hull is built from a list of measured and predicted phases of these elements, in the same method. Most of those were relaxed by a learned potential and then loosely by DFT, which in a few left the potential's cell as it was.", "The energies of the metals with a U, and of O₂, F₂ and Cl₂, each have a shift that is fitted to measured formation enthalpies.", "In our tests on fluorides of Cr and Co, the method favoured the metal's higher valence by about 0.2 eV per metal atom, which bears on the energy above the hull.", "The formation energy is relative to bcc Nb, V's fitted energy and F₂'s fitted energy.", "Its gap is called direct or indirect in the zone of the magnetic cell, which is twice as large as the crystal's primitive cell and folds its bands.", "r²SCAN+U can choose the wrong magnetic order, or give one to a crystal that really has none."], "caution": "Some of these results are doubtful; see the notes after them.", "structure": {"cell": {"a": 8.072}, "sites": [["Nb", "4a", 0, 0, 0], ["V", "4b", 0.5, 0.5, 0.5], ["F", "24e", 0.2462, 0, 0]], "relaxed_in": "r²SCAN+U (U = 1 eV on V)", "before_relaxation": {"source": "a calculated one from the Materials Cloud three-dimensional crystals database, as copied in the data set Massive Atomic Diversity", "space_group": "Fm-3m", "cell": {"a": 7.973}, "sites": [["Nb", "4a", 0, 0, 0], ["V", "4b", 0.5, 0.5, 0.5], ["F", "24e", 0.2521, 0, 0]]}}, "values": {"formation_energy_eV_per_atom": -3.174, "energy_above_hull_meV_per_atom": 11, "band_gap_eV": 0.61, "gap_is_direct": false, "least_direct_gap_eV": 0.62, "density_g_per_cm3": 3.26, "volume_Å3_per_atom": 16.43, "magnetic_order": "antiferromagnetic", "kind_of_order_is_decided_in_this_method": true, "net_moment_μB_per_formula_unit": 0.0, "dimensions_of_bonding": 3, "is_polar": false, "nearest_neighbours_Å": {"Nb–F": 1.99, "V–F": 2.05}, "neighbours": {"Nb": "6 F at 1.99 Å [NbF₆ octahedron]", "V": "6 F at 2.05 Å [VF₆ octahedron]", "F": "1 Nb at 1.99 Å and 1 V at 2.05 Å (Nb–F–V 180°)"}, "lowest_mixture_of_other_formulas": [{"formula": "NbVF7", "space_group": "Cmcm", "share_of_atoms": 0.675, "formation_energy_eV_per_atom": -3.265, "structure_is_from": "our own calculations"}, {"formula": "Nb2F5", "space_group": "Im-3m", "share_of_atoms": 0.175, "formation_energy_eV_per_atom": -3.037, "structure_is_from": "the Materials Project"}, {"formula": "VF2", "space_group": "P4_2/mnm", "share_of_atoms": 0.15, "formation_energy_eV_per_atom": -2.998, "structure_is_from": "the Materials Project"}], "energy_above_that_mixture_meV_per_atom": 11}, "notes_on_the_results": {"notes": ["In a separate calculation of its elastic constants at 0 K, a strain lowered the structure's energy, so it came out mechanically unstable. These values are for it undistorted.", "Another structure of this formula, one from the Materials Project in space group R-3, lies 5 meV per atom below the crystal. That structure has a formation energy of −3.180 eV per atom and 14.3 Å³ per atom, and is listed with 8 atoms in its primitive cell. On its own mesh of k-points, that structure's gap is 0.7 eV in r²SCAN+U (a full calculation may find another magnetic order, and a gap that differs by about 1 eV).", "The relaxed crystal is itself among the listed phases, one built by analogy.", "In its magnetic order, a distortion strains the crystal by up to 0.7% and shifts atoms by up to 0.03 Å, which is averaged out in the structure that is given. Before that averaging, Nb has 6 F (2 at 1.94 and 4 at 2.01 Å); V has 6 F (4 at 2.04 and 2 at 2.06 Å).", "Occupations of the d shells' natural orbitals, out of 1 for each spin, with U = 1 eV on V: V, majority 0.98, 0.95 × 2, 0.11, 0.10 and minority 0.10, 0.09, 0.05, 0.03 × 2.", "The crystal has moments on Nb, which has no U, and in our tests on such compounds the gap in r²SCAN+U was typically a third of HSE06's."]}, "run_times": {"relaxation_and_ground_state": ["r²SCAN+U single point, 10 runs (spin-polarised): from 4 s (8 atoms, 4×4×4 k-mesh) to 20 s (16 atoms, 108 k-points, light settings) on 4 vCPUs (AMD EPYC), summing to 98 s.", "r²SCAN+U search for the lowest filling of the orbitals (8 atoms, 16 k-points, spin-polarised, light settings): 43 s on 4 vCPUs (AMD EPYC).", "r²SCAN+U relaxation (8 atoms, 7×7×7 k-mesh, spin-polarised, 7 steps): 17 s on 16 vCPUs (AMD EPYC).", "r²SCAN+U single point, 9 runs: from 5 s (8 atoms, 6×6×6 k-mesh, light settings) to 17 s (16 atoms, 150 k-points, spin-polarised) on 4 vCPUs (AMD EPYC), summing to 96 s.", "r²SCAN+U relaxation, 3 runs (spin-polarised): from 7 s (8 atoms, 7×7×7 k-mesh, 2 steps) to 11 s (16 atoms, 72 k-points, 6 steps) on 16 vCPUs (AMD EPYC), summing to 27 s.", "r²SCAN+U relaxation (8 atoms, 5×5×5 k-mesh, spin-polarised, 8 steps): 14 s on 4 vCPUs (AMD EPYC).", "r²SCAN+U single point with band energies, 2 runs (16 atoms, 150 k-points, spin-polarised): 9 s (bands at 22 k-points) and 12 s (bands at 80 k-points) on 16 vCPUs (AMD EPYC).", "Together these used 34 vCPU-minutes."]}}